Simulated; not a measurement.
{"formula": "Na14Cd2O9", "space_group": "P-3", "property": "band gap", "method": {"name": "HSE06, without phonons or spin–orbit coupling, but for the values that name the coupling", "program": "dft", "known_error": "In our tests on 31 oxides and halides of Zn, Cd, Ga, In, Ge, Sn or Sb, HSE06's gap was nearly always narrower than the measured one, by 0.55 eV on average."}, "values": {"band_gap_eV": 2.89, "gap_type": "direct", "valence_top_at": "Γ", "conduction_bottom_at": "Γ", "least_direct_gap_eV": 2.89, "band_gap_with_spin_orbit_eV": 2.89}, "structure": {"cell": {"a": 6.728, "c": 9.374}, "sites": [["Na", "2c", 0, 0, 0.2539], ["Na", "6g", 0.0411, 0.3583, 0.0922], ["Na", "6g", 0.0609, 0.6867, 0.4094], ["Cd", "2d", "1/3", "2/3", 0.7403], ["O", "1a", 0, 0, 0], ["O", "2d", "1/3", "2/3", 0.9753], ["O", "6g", 0.0388, 0.6947, 0.6598]], "relaxed_in": "r²SCAN", "starting_structure": "a calculated one from the Materials Project"}, "ground_state": {"method": "r²SCAN", "program": "dft", "energy_above_hull_meV_per_atom": 2, "band_gap_eV": 1.97, "magnetic_order": "none"}, "notes_on_the_results": {"notes": ["Spin–orbit coupling doesn't change the gap in r²SCAN on this structure, and so is taken not to change HSE06's."]}, "run_times": {"this_property": ["HSE06 single point (25 atoms, 24 k-points): 17 s on 16 vCPUs (AMD EPYC).", "r²SCAN+SOC single point with band energies (25 atoms, 24 k-points, with a search for the band edges over many further k-points): 23 s on 16 vCPUs (AMD EPYC).", "Together these used 11 vCPU-minutes.", "Of these, the runs added for a study of the band edges with spin–orbit coupling (methods run: r²SCAN+SOC) used 6.1 vCPU-minutes.", "A calculation may also rest on runs that weren't added for it."]}}